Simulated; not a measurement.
{"material": "amorphous As₄₀Ge₁₀Te₅₀", "nominal_atomic_percent": {"As": 40.0, "Ge": 10.0, "Te": 50.0}, "how_its_cells_were_made": "A learned potential (a NEP) cooled 6 melts of about 100 atoms (starting temperature 1200 K) at 0.7 K/ps, under 0.3 GPa, and another, PET-MAD, annealed them. VASP, in r²SCAN+rVV10 without spin, then relaxed each glass's atoms and volume at 0 K. The melts were cooled under a load, which was chosen to bring six trial glasses near their measured densities. So fast a quench leaves more disorder than a real glass has, and the composition may really crystallise or unmix.", "cell": "Number 1 of 6. One cell's values scatter about the glass's.", "atoms_in_the_cell": {"As": 40, "Ge": 10, "Te": 50}, "structure": {"method": "A learned potential's quench, last relaxed in r²SCAN+rVV10 by our DFT code.", "cubic_cell_side_angstrom": 14.72, "positions_angstrom": {"As": [[0.61, 11.94, 11.75], [1.58, 0.28, 10.02], [8.34, 14.25, 0.43], [0.07, 1.24, 4.39], [5.27, 9.74, 4.75], [2.63, 12.8, 10.4], [5.39, 3.72, 5.12], [1.78, 11.48, 8.49], [7.16, 7.05, 9.98], [5.87, 13.44, 11.82], [8.17, 4.93, 3.62], [7.23, 12.71, 5.37], [13.27, 5.72, 7.38], [14.37, 10.94, 9.68], [12.41, 0.92, 3.82], [10.47, 7.79, 10.17], [11.88, 3.48, 14.43], [4.26, 10.44, 11.21], [10.85, 9.95, 3.96], [5.24, 7.07, 3.33], [14.07, 0.6, 0.22], [5.93, 1.65, 3.85], [1.66, 5.0, 5.29], [7.36, 3.01, 2.25], [5.24, 2.13, 10.95], [7.51, 12.0, 12.98], [8.3, 5.04, 10.92], [14.42, 14.21, 11.49], [0.98, 6.29, 7.37], [7.38, 8.09, 12.27], [0.27, 3.36, 12.39], [5.09, 8.76, 12.86], [7.16, 0.84, 11.93], [11.65, 9.07, 13.87], [3.06, 10.17, 3.77], [10.2, 10.27, 10.17], [12.43, 4.07, 2.04], [13.63, 3.66, 8.78], [5.98, 10.54, 14.38], [11.64, 7.11, 12.29]], "Ge": [[4.12, 12.08, 2.56], [11.44, 1.17, 0.56], [9.36, 5.94, 1.66], [6.03, 4.37, 11.56], [0.59, 1.76, 2.04], [7.99, 10.24, 11.29], [12.62, 13.25, 3.25], [8.5, 3.62, 8.92], [6.55, 13.12, 9.5], [13.44, 13.86, 7.07]], "Te": [[6.23, 2.2, 8.49], [3.17, 3.27, 6.54], [0.31, 4.3, 1.64], [11.52, 0.71, 6.27], [2.67, 3.0, 13.43], [8.81, 13.63, 8.56], [5.86, 4.99, 14.08], [3.09, 14.07, 3.93], [9.33, 1.16, 2.43], [13.64, 7.66, 4.24], [8.29, 8.27, 1.27], [10.17, 0.01, 13.3], [0.97, 0.34, 7.48], [14.01, 7.21, 11.21], [14.23, 9.75, 2.37], [6.74, 12.39, 2.78], [12.57, 12.86, 9.27], [4.7, 6.06, 10.09], [9.38, 4.2, 14.39], [14.25, 9.04, 14.44], [6.39, 1.14, 14.4], [8.59, 9.36, 7.27], [10.14, 4.01, 5.04], [14.25, 12.92, 1.22], [13.79, 11.99, 5.24], [3.08, 8.12, 2.17], [1.21, 4.03, 10.05], [6.2, 10.45, 9.3], [3.82, 12.01, 14.65], [14.72, 5.78, 13.51], [11.9, 4.0, 10.71], [0.76, 8.62, 6.19], [7.53, 0.62, 5.68], [8.57, 8.68, 4.12], [3.18, 5.77, 13.89], [1.56, 14.71, 13.4], [4.8, 11.93, 6.27], [10.24, 12.32, 2.75], [11.67, 11.08, 12.2], [9.37, 5.46, 7.25], [14.11, 3.64, 5.22], [3.12, 1.25, 1.87], [2.54, 9.18, 9.66], [10.3, 1.89, 9.76], [10.83, 10.73, 6.45], [4.74, 7.43, 5.91], [12.52, 8.06, 8.48], [4.36, 4.61, 2.89], [4.53, 14.28, 8.32], [11.87, 6.6, 1.77]]}}, "density": {"method": "The volume that VASP's r²SCAN+rVV10 gave after the learned potential's quench.", "known_error": "It was about 4% under the measured density in 32 chalcogenide glasses and films.", "g_per_cm3": 5.26}, "thermal_conductivity": {"method": "Calculated by the harmonic theory of Allen and Feldman, in r²SCAN+rVV10 without spin, by our plane-wave PAW DFT code. That relaxed the cell's atoms again at its volume, to 0.003 eV/Å, and found its force constants by perturbation theory, at 300 eV and Γ. They were interpolated to 4×4×4 wavevectors. The long-ranged forces of the Born charges are left out in this cell, where the filled and empty levels at that k-point, which may be a defect's, lie within 0.5 eV, and the levels there are smeared by 0.05 eV. A mode's diffusivity sums its couplings to the others by the heat flux, and we gave that sum's delta function a Gaussian's standard deviation of 0.32 meV, which is four spacings of the lower half of the modes. The modes have Bose–Einstein statistics, and the structure is frozen at every temperature. Anharmonicity, the long free paths of sound waves, any electrons' heat and a film's interfaces are left out.", "known_error": "It usually reads low, and it failed its check on changes. For about 35 chalcogenide glasses and films at room temperature, it gave a median of about 0.75 of the measured value, and 0.6 to 1.15 for eight in ten. Most bulk selenides read about 0.7, as did Ge₂Sb₂Te₅, the best-measured film, while one laboratory's films and two Te-rich glasses mostly read high. It followed the changes among bulk Ge–Ga–Se glasses, but among like tellurides it did worse than assuming none. Other temperatures are unchecked, and many such glasses soften or crystallise below 600 K.", "cautions": ["Some of these results are doubtful; see the notes after them."], "at_300_k_w_per_m_k": 0.137, "along_x_y_and_z_at_300_k_w_per_m_k": [0.128, 0.155, 0.129], "by_temperature_w_per_m_k": {"100 K": 0.128, "150 K": 0.134, "200 K": 0.136, "250 K": 0.137, "300 K": 0.137, "400 K": 0.138, "500 K": 0.138, "600 K": 0.138}, "notes_on_the_results": {"cautions": ["In this cell, some interpolated modes away from Γ are imaginary, and are left out."]}}, "run_times": ["r²SCAN+rVV10 relaxation, perturbation theory and Allen–Feldman sums in our DFT code (100 atoms): 1,030 s on 16 vCPUs (AMD EPYC)."]}